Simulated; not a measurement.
{"formula": "Na6AtBr5", "space_group": "C2/m", "property": "refractive index and optical absorption", "method": {"name": "r²SCAN+rVV10 by independent particles, moved to HSE06's gap, without excitons, local fields, phonons or spin–orbit coupling", "program": "dft", "known_error": "In our tests on 54 crystals with direct gaps over 1.2 eV, it missed the refractive index measured below the gap by 3% on average, while Abbe numbers were about a quarter too high, and absorption near the edge was often only half the measured."}, "notes": ["If p, d or f levels of At form a band edge, spin–orbit coupling mixes them, which can shrink the spread between polarisations.", "The onsets rest on HSE06's gap, which is too narrow in such halides, and leave out excitons, which lower a real edge and so take back part of that error. In our tests on five, that gap lay from 1.5 eV under the measured edge of absorption to 0.3 above it.", "The remaining notes are on the crystal's structure and ground state.", "Nearly all the compounds of At from which the hull is built are copies of like elements' compounds, so a missing competing phase is likelier than usual.", "Spin–orbit coupling, left out unless a result names it, is strong in At. In our r²SCAN tests it raised four astatides' formation energies by 0.2 eV per At atom, lowered KAtF₄'s by as much, and narrowed the astatides' gaps by up to 0.9 eV.", "The gap in r²SCAN+rVV10 is typically 20 to 30% too narrow, by our tests.", "With spin–orbit coupling a gap in r²SCAN+rVV10 is usually too narrow, so it needn't be nearer the real one than the gap without."], "caution": "Some of these results are doubtful; see the notes after them.", "values": {"refractive_index_at_long_wavelengths": 1.75, "electronic_permittivity": 3.06, "refractive_index_at_589_nm": 1.78, "birefringence_at_long_wavelengths": 0.0, "birefringence_at_589_nm": 0.0, "abbe_number": 30, "onset_of_direct_absorption_at_1_per_μm_eV": 4.64, "onset_above_band_gap_eV": 0.1, "onset_of_direct_absorption_at_10_per_μm_eV": 5.78, "direct_absorption_at_589_nm_per_μm": 0, "efficiency_of_an_ideal_solar_cell_0.5_μm_thick_by_direct_absorption_percent": 0.0}, "structure": {"cell": {"a": 7.388, "b": 12.788, "c": 7.378, "beta": 109.54}, "sites": [["Na", "4i", 0.2645, 0, 0.7408], ["Na", "8j", 0.2382, 0.3241, 0.7429], ["At", "2a", 0, 0, 0], ["Br", "2d", 0, 0.5, 0.5], ["Br", "4g", 0, 0.3335, 0], ["Br", "4h", 0, 0.165, 0.5]], "relaxed_in": "r²SCAN+rVV10", "starting_structure": "a guess, made by putting other elements into another crystal's structure, with its cell estimated from like compounds, by learned potentials and a fit to DFT's volumes"}, "ground_state": {"method": "r²SCAN+rVV10", "program": "dft", "energy_above_hull_meV_per_atom": 16, "magnetic_order": "none"}, "notes_on_the_results": {"notes": ["Every transition is moved up by 0.40 eV, which makes the least direct gap 4.55 eV, as in HSE06. That is also its band gap, to within 0.02 eV.", "The transition across r²SCAN+rVV10's least direct gap, at Γ, is allowed: its Kane energy 2|p|²/m is 2.00 eV, as a mean over polarisations. Another strong transition lies only 0.09 eV higher, and isn't counted.", "Some polarisation reaches 1 per μm at 4.58 eV, and at 4.68 eV all of them do, a spread of 0.11 eV. The first polarisation lies at 54° from a and the last along b, 90° apart.", "Up to 12 eV, the mean ε₂, smoothed by 0.1 eV, has peaks of 5.3 at 8.5 eV and 5.1 at 10.4 eV.", "Spin–orbit coupling, which is left out, narrows the least direct gap by 0.62 eV, and may move the onsets by as much."]}, "run_times": {"this_property": ["HSE06 single point with band energies (12 atoms, 3×3×3 k-mesh, bands at 5 k-points): 13 s on 16 vCPUs (AMD EPYC).", "r²SCAN+rVV10 single point with independent-particle optics, 2 runs (12 atoms, 60 k-points): 38 s (1 k-point for the optics, 30 empty bands) and 9.7 min (59 empty bands, k·p interpolation between the k-points) on 4 vCPUs (Intel Xeon).", "Together these used 45 vCPU-minutes."]}}